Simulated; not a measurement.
{"formula": "Mn3In2F8", "space_group": "C2/m", "property": "lattice thermal conductivity", "of": {"temperature_K": 600}, "method": {"name": "the phonons' Boltzmann equation with three-phonon, four-phonon and isotope scattering but none by spins, and wave-like tunnelling between branches, on forces from r²SCAN+U+rVV10", "program": "The DFT code, phono3py 4.13 and FourPhonon 1.3, with our own scripts for the force constants", "known_error": "In our tests near 300 K, some in PBEsol, crystals that were too anharmonic for this method or had imaginary modes came out at 0.3 to 4 times the measured value."}, "notes": ["The crystal is taken as perfectly ordered, and any mixing of its elements on one kind of site, as in a solid solution, would usually lower the conductivity, and greatly if their masses differ widely.", "An element's sites are numbered in the order in which the structure lists them.", "Wavevectors q are in the reciprocal axes of the conventional cell.", "The remaining notes are on the crystal's structure and ground state.", "In our tests on five chlorides and bromides, the gap in r²SCAN with a U was up to 1.5 eV too narrow. We have tested no fluoride, whose gap may be several eV too narrow.", "r²SCAN+U+rVV10 can choose the wrong magnetic order, or give one to a crystal that really has none."], "caution": "Some of these results are doubtful; see the notes after them.", "structure": {"cell": {"a": 13.932, "b": 6.368, "c": 5.527, "beta": 108.97}, "sites": [["Mn", "2a", 0, 0, 0], ["Mn", "4h", 0, 0.2587, 0.5], ["In", "4i", 0.3064, 0, 0.8455], ["F", "4i", 0.0775, 0, 0.3972], ["F", "4i", 0.4095, 0, 0.5707], ["F", "8j", 0.0812, 0.2463, 0.8957]], "relaxed_in": "r²SCAN+U+rVV10 (U = 1.7 eV on Mn)", "starting_structure": "a calculated one from the Alexandria database"}, "values": {"conductivity_W_per_m_K": null}, "ground_state": {"method": "r²SCAN+U+rVV10", "program": "dft", "energy_above_hull_meV_per_atom": 88, "magnetic_order": "antiferromagnetic", "kind_of_order_is_decided_in_this_method": false}, "notes_on_the_results": {"notes": ["The conductivity isn't settled, since in displacements as large as thermal motion's at 600 K the cubic forces are 40.9% of the harmonic ones, and we trust force constants of the lattice at rest only up to 30%. The fitted force constants give no imaginary phonon.", "Its phonons' widths are on average 16.1% of their frequencies, counting none as over 100%, where we trust this perturbation theory only up to 8%. Without four-phonon scattering, whose calculated rates are unsure once they are so high, the mean width would be 10.0%. Much of the heat would pass by tunnelling between modes, which this method overestimates in a crystal of weakly bound layers, chains or molecules. The solution itself came to 0.80 W/(m K), as a mean over directions. That and the figures below may be far off, and count as no values. In our tests, crystals that were too anharmonic mostly came out at 0.4 to 0.9 times their measured conductivities, but CuI at 4 times. The force constants were fitted to the forces in 54 randomly displaced supercells, with Born charges found by perturbation theory with PBEsol+U, on the crystal as relaxed in that, with a U of 3.9 eV on Mn.", "By direction, the solution came to 0.48 W/(m K) along a, 0.97 along b and 1.02 along c, and its principal values are 0.42, 0.97 and 1.02. The lowest lies along the normal to b and c. The lowest isn't settled, since much of it is tunnelling between modes, which this method overestimates across weakly bound layers or chains.", "The forces are those of the antiferromagnetic state that was calculated, at 0 K. Its spins then have less symmetry than the crystal, so the fit averages the force constants over their domains, and misses the harmonic forces by 0.3%. Heat that the spins carry is left out, and so is their scattering of phonons. That scattering would lower the lattice's part, above all where the spins are disordered. In our test at 300 K, MnF₂, MnO and MnTe, and NiO and Fe₂O₃ with a U, came out at 0.7 to 1.4 times their measured conductivities, but Cr₂O₃ at 3.4 times.", "The heat capacity is 2.26 MJ/(m³ K). In displacements as large as classical thermal motion's, the cubic forces are 41% of the harmonic ones. The strongest bonds set that figure, which says little of a loosely held atom. Over all the modes, most of which carry little heat, the phonons' widths are on average 16.1% of their frequencies, and would be 10.0% without four-phonon scattering. Four-phonon collisions make 26% of the scattering of those that carry the heat.", "Half of the heat is carried by phonons below 31 cm⁻¹, and nine tenths below 186, in a spectrum that reaches 427. Half is carried by free paths of over 4.2 nm, in modes that hold 1.1% of the heat capacity. Half is carried by phonons that are faster than 1.6 km/s, and half by those that live longer than 2.5 ps. These medians follow whichever modes still carry the heat, so more scattering can raise them.", "By frequency, in steps of 50 cm⁻¹ from zero, the shares of the heat are 68, 11, 7, 7, 3 and 2%, with 3% above 300. By branch, counted from the lowest at each wavevector, the first 6 carry 12, 24, 27, 7, 2 and 1%, and the other 33 together 26%.", "These are the 8 modes with the largest shares of the heat on this mesh of 486 wavevectors, each with its number of equivalent wavevectors, its frequency, speed and lifetime, and their joint share: branch 3 at q = (0, 1/9, 0), ×2, 21 cm⁻¹, 3.4 km/s, 11 ps, 3.5%; branch 3 at q = (0, 0, 1/9), ×2, 24 cm⁻¹, 3.4 km/s, 7.1 ps, 3.0%; branch 3 at q = (1/3, 1/9, 0), ×4, 24 cm⁻¹, 2.8 km/s, 5.9 ps, 3.0%; branch 3 at q = (0, 1/9, 1/9), ×4, 30 cm⁻¹, 3.1 km/s, 4.7 ps, 2.8%; branch 3 at q = (1/3, 0, −1/9), ×2, 26 cm⁻¹, 3.1 km/s, 6.9 ps, 2.7%; branch 3 at q = (1/3, 1/9, −1/9), ×4, 31 cm⁻¹, 3.0 km/s, 4.1 ps, 2.4%; branch 2 at q = (1/3, 1/9, −1/9), ×4, 19 cm⁻¹, 1.9 km/s, 8.8 ps, 2.1%; branch 2 at q = (0, 1/9, 1/9), ×4, 19 cm⁻¹, 1.9 km/s, 7.3 ps, 1.6%. The modes nearest Γ also stand for the longer waves that the mesh misses, so their shares, and those of the lowest frequencies, depend on the mesh. The four-phonon rates are sampled at random, so the lifetime and share of a mode that is scattered mostly that way can be far off.", "It would be 18% higher without four-phonon scattering, the same with one isotope of each element, and the same by relaxation times, which treat every collision as resisting the flow. Tunnelling between modes gives 54% of it, or 0.43 W/(m K), which is left out of the shares of the heat above. Our own correction for the longest sound waves, which phono3py's mesh samples poorly, gives 6% of the conductivity. In grains of 100 nm, whose walls scatter every phonon, it is 0.77 W/(m K), or 96% as much. That includes 0.43 W/(m K) of tunnelling, which was calculated again with the walls' scattering added to the modes' widths. Of the heat in those grains, tunnelling aside, half is carried below 32 cm⁻¹ and nine tenths below 190, and the lowest three branches carry 61%. Tunnelling isn't calculated again for the mean values without four-phonon scattering and with one isotope of each element, but is held at 0.43 W/(m K).", "By the fitted force constants, the lowest optical mode at Γ is 45 cm⁻¹, with 61% of its kinetic energy on In, 25% on Mn (25% on Mn2) and 14% on F; and the lowest mode of the waves that double the cell, at the zone-boundary point q = (1, 0, 0), is 14 cm⁻¹, moving the atoms mostly along b, with 39% of its kinetic energy on In, 32% on Mn (22% on Mn2 and 11% on Mn1) and 28% on F (13% on F3). Under 40 cm⁻¹ the fit can be off by tens of cm⁻¹, and can hide a weak instability. A mode can be low because its atoms are heavy, so these shares needn't show which atom is held most loosely.", "At 600 K its phonons are strongly damped. Heat then also shifts their frequencies, which is left out, and can change the value by a third or more.", "In its harmonic spectrum, by frozen waves, a mode at Γ or on the zone's boundary is too soft, beside the calculation's noise, to be sure of its frequency or that it's real.", "The remaining notes are on the crystal's structure and ground state.", "The magnetic order is undecided, since the lowest states are too close to rank with confidence.", "The gap depends on the order: in r²SCAN+U+rVV10 and on the same k-points, another state, with a net moment of 15.0 μB per formula unit, has a gap that is 0.15 eV narrower."]}, "run_times": {"this_property": ["Drawing of randomly displaced supercells: 3 s on 4 vCPUs (AMD EPYC).", "r²SCAN+U+rVV10 single point, 58 runs (spin-polarised): from 16 s (104 atoms, 2 k-points) to 61 s (130 atoms, 4 k-points) on 16 vCPUs (AMD EPYC), summing to 31 min.", "PBEsol+U single point (26 atoms, 24 k-points, spin-polarised): 8 s on 16 vCPUs (AMD EPYC).", "PBEsol+U relaxation, 2 runs (26 atoms, spin-polarised): 22 s (24 k-points, 8 steps) and 36 s (100 k-points, 2 steps) on 16 vCPUs (AMD EPYC).", "PBEsol+U single point with band energies, 3 runs (26 atoms, 100 k-points, spin-polarised): from 26 s (bands at 40 k-points) to 61 s (bands at 109 k-points) on 16 vCPUs (AMD EPYC), summing to 2.0 min.", "PBEsol+U DFPT permittivity and Born charges with their ground state (26 atoms, 24 k-points, further k-points of its own for the field's response, spin-polarised): 53 s on 16 vCPUs (AMD EPYC).", "phono3py and FourPhonon, phonon Boltzmann transport with three-phonon scattering and randomly sampled four-phonon processes, after a fit of force constants to given forces (13 atoms, 486 three-phonon q-points): 6.0 min on 16 vCPUs (AMD EPYC).", "Together these used 11 vCPU-hours."]}}